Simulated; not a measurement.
{"formula": "EuPtSn", "space_group": "Pnma", "property": "magnetic ground state among collinear orders", "method": {"name": "r²SCAN", "program": "dft", "known_error": "On compounds whose moments are Eu's in our tests, it told rightly whether a magnet has a net moment or is an antiferromagnet in 40 of 65, gave a net moment to 25 of the 51 antiferromagnets, and gave moments to all 6 that have no magnetic order. Its competing phases and elements may have used one too. Put on one zero, their energies agreed within 0.13 meV per atom in nine of ten, but about one magnetic run in fifty ended in another state."}, "notes": ["The moments are spins alone, and a site's is that within a sphere whose radius is about 0.4 of its atom's shortest bond.", "The values with spin–orbit coupling rest on a further run, with no atom moved and the spins started along c. All the others leave it out.", "r²SCAN puts Eu's filled 4f levels too high, which narrows the gap of a compound of divalent Eu or closes it, and its volume can be 5% too small.", "r²SCAN can choose the wrong magnetic order in a metal."], "caution": "Some of these results are doubtful; see the notes after them.", "structure": {"cell": {"a": 7.507, "b": 4.686, "c": 7.962}, "sites": [["Eu", "4c", 0.019, 0.25, 0.1894], ["Pt", "4c", 0.2941, 0.25, 0.9014], ["Sn", "4c", 0.1695, 0.25, 0.5788]], "relaxed_in": "r²SCAN", "starting_structure": "a calculated one from the Materials Project"}, "values": {"magnetic_order": "antiferromagnetic", "kind_of_order_is_decided_in_this_method": true, "net_moment_μB_per_formula_unit": 0.0, "site_moments_μB": {"Eu": [6.75, -6.75]}, "with_spin_orbit": {"sizes_of_spin_moments_μB": {"Eu": 6.7}}, "without_it_on_the_same_k_points": {"sizes_of_spin_moments_μB": {"Eu": 6.75}}, "list_of_orders": [{"order": "the ground state's order (spins opposed in half of the Eu–Eu pairs at 3.81 Å, all at 3.88 Å and all at 4.68 Å)", "energy_meV_per_magnetic_atom": -7.0}, {"order": "spins opposed in half of the Eu–Eu pairs at 3.81 Å, half at 3.88 Å and all at 4.68 Å", "energy_meV_per_magnetic_atom": -2.3}, {"order": "parallel spins", "energy_meV_per_magnetic_atom": 0}, {"order": "spins opposed in all of the Eu–Eu pairs at 3.81 Å, all at 3.88 Å and none at 4.68 Å", "energy_meV_per_magnetic_atom": 1.1}]}, "ground_state": {"method": "r²SCAN", "program": "dft", "energy_above_hull_meV_per_atom": 0}, "notes_on_the_results": {"notes": ["By their coarse meshes of k-points, the list's energies can be several meV off.", "Learned potentials relaxed some other structures of this formula and put them higher, and DFT didn't calculate them, so one may still be lower.", "Spins are opposed in half of the Eu–Eu pairs at 3.83 Å and in all at 3.88 Å. The spins form (210) layers 1.2 to 1.7 Å apart, two up and two down.", "This is the lowest state found from ten collinear starts. The list's distances and energies, per Eu, are from rougher runs with fewer k-points, on the structure relaxed from parallel spins. With the two compared states relaxed and with the full k-points, this state lies 7.5 meV per Eu below parallel spins. The list leaves out further states, from +1.6 up.", "Spin–orbit coupling takes the ground state's density of states at the Fermi level from 0.69 to 1.12 per eV per atom. So large a change may come from a sharp peak, and is then unreliable."]}}